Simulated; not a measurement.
{"formula": "Ba3DyRhO6", "space_group": "R-3c", "property": "band gap", "method": {"name": "HSE06, without phonons or spin–orbit coupling", "program": "our DFT code", "known_error": "In our tests on 13 compounds of Ru, Rh or Os without moments, to which it gave under 2.3 eV, HSE06's gap was always wider than the measured one, by 0.35 eV on average."}, "notes": ["If this gap lies between the filled and the empty d levels of Rh, excitations within that shell can absorb light far below it.", "HSE06's band edges were sought on its k-mesh, at points where the ground state's bands lie at or near their edges, and where its own levels pointed to a narrower gap. So a place that symmetry doesn't fix is usually taken from those bands, and is only rough.", "Real 4f levels can lie within the gap, and absorb light below it.", "Coordinates of k are in the reciprocal axes of the conventional cell.", "The remaining notes are on the crystal's structure and ground state.", "Dy is calculated as trivalent, with its 4f electrons held in the core, so their moment and levels are left out. Its PAW file is pslibrary's, regenerated with an added f projector that was set by agreement with VASP."], "structure": {"cell": {"a": 10.298, "c": 11.547}, "sites": [["Ba", "18e", 0.3676, 0, 0.25], ["Dy", "6a", 0, 0, 0.25], ["Rh", "6b", 0, 0, 0], ["O", "36f", 0.0185, 0.1683, 0.3862]], "relaxed_in": "r²SCAN", "starting_structure": "a guess, made by putting other elements into another crystal's structure, and relaxing or resizing it with learned potentials"}, "values": {"band_gap_eV": 3.84, "gap_type": "indirect", "valence_top_at": "Γ", "conduction_bottom_at": "near k = (0.4, 0, 0.14)", "least_direct_gap_eV": 3.91, "least_direct_gap_at": "near k = (0.19, 0.19, 0)"}, "ground_state": {"method": "r²SCAN", "program": "our DFT code", "energy_above_hull_meV_per_atom": 0, "band_gap_eV": 2.5, "magnetic_order_without_4f_moments": "none"}, "notes_on_the_results": {"notes": ["At their nearest, the two edges' k-points lie 0.29 Å⁻¹ apart."]}, "run_times": {"this_property": ["Our DFT code, HSE06 single point with band energies (22 atoms, 32 k-points, bands at 4 k-points): 3.8 min on 16 vCPUs (Intel Xeon)."]}}